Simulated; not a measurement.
{"material": "amorphous SiO₂/largely crystalline HfO₂ with an oxide layer of 75% Ti and 25% Sn", "family": "dipole layers between amorphous silica and largely crystalline hafnia", "design": {"dopant": "Sn", "codopant": "Ti", "share": 75}, "added_cations_1e14_per_cm2": {"Sn": 1.81, "Ti": 5.44}, "method": "Learned potentials made this structure. NEP89 quenched the two films, and PET-MAD relaxed them, and then, with every mass set to 25 u, melted the middle of the stack at 5000 K, held it at 3200 K for 4.5 ps, cooled it to 1400 K in 9 ps and then to 100 K, and relaxed it. r²SCAN at 500 eV (PAW, Γ point, dipole correction) then relaxed it for up to 12 steps, towards 0.12 eV/Å. Atoms tagged 0 stayed where the potentials put them, and those tagged 2 moved as one body. The undoped stacks' and crystalline oxides' values were calculated beforehand in the DFT code, with the same PAW files. A threshold shift is the vacuum step of a blank, which is the same stack with a layer of HfO₂, less this stack's.", "check_against_measurements": "This method missed its check: for six elements, differences between mean shifts were 0.32 V off, where 0.25 was allowed and predicting no change gives 0.44. That supports a large change's direction, and not its size. The other quantities are unchecked. No measured shift was compared for Sn. Measured with Ti alone, in other stacks: about +0.25 V for 1 nm of its oxide (Maeng et al., Applied Physics Letters 96, 082905, 2010).", "limits": "There is no silicon channel, gate metal or fixed charge, and the layer was put at the interface by hand. The potentials have no explicit long-range electrostatics. PET-MAD's energies favour large dipoles more than r²SCAN's do, so it probably exaggerates differences between layers. The slab's free faces can set its gap. The melt's height is fixed by an assumed volume for each oxide, which the added thickness mostly repeats.", "note": "This is one small glass. Its step scatters from glass to glass by 0.6 to 1.2 V, depending on the layer, so only the mean of many is a prediction. A state's shares are as the DFT code divides it among the atoms, and another division would give other shares.", "zero_of_the_shifts": "The blank only adds HfO₂ to HfO₂, which should shift nothing, yet its vacuum step lies 0.26 ± 0.05 V from that of the stack with no layer, for an unknown cause. So the zero of these shifts is unsure by about that much, and those from the blank were mostly more negative than the measured ones. This layer's mean shift is negative from the blank and positive from the stack with no layer, so the calculation doesn't show which way it moves a threshold.", "threshold_shift_of_all_cells_V": {"mean": -0.15, "standard_error": 0.065, "cells": 123, "mean_from_the_stack_with_no_layer": 0.126}, "r2SCAN": {"vacuum_step_hafnia_less_silica_eV": -1.689, "slab_gap_eV": 3.381, "highest_filled_state_shares": {"Si": 0.02, "O": 0.94, "Hf": 0.02, "Sn": 0.0, "Ti": 0.01}, "lowest_empty_state_shares": {"Si": 0.01, "O": 0.22, "Hf": 0.01, "Sn": 0.02, "Ti": 0.73}, "threshold_shift_V": 0.271, "largest_force_left_eV_per_angstrom": 0.043, "dopants": {"Sn": {"effective_coordination_number": 4.38, "oxygen_bond_angstrom": 1.996, "share_of_its_oxygens_on_Si": 0.11, "share_of_its_oxygens_on_Hf": 0.67}, "Ti": {"effective_coordination_number": 4.26, "oxygen_bond_angstrom": 1.863, "share_of_its_oxygens_on_Si": 0.29, "share_of_its_oxygens_on_Hf": 0.46}}, "Si_O_Si_bridges": 40, "oxygens_on_one_Si": 16, "O_O_bonds": 0}, "structure_from_the_learned_potentials": {"cell_angstrom": [10.5, 10.5, 29.0], "elements": "Si O O Si Si Si Si O O Si Si O Si O O O O O O Si O O Si O O O O Si O Si O Si O O O O O O Si O O O Si O Si O Si Si O Si O Si Si O O Si O O O O O O O Si O Si O O O O O O O O O Hf Hf Hf O O O Hf O Hf O Hf O Hf Hf Hf O O O Hf O O Hf Hf O O Hf Hf O O O Hf O O Hf O O Hf O O O O O Hf Hf O O Hf O O Hf O O Hf Hf O O O O O O O O O O O Hf O O O O O Sn O O O O O O O O Ti Ti O O Ti Ti Sn Ti O O O O Ti", "tags": "000110000011010101110110011001011111011101001111100011011110010010101010121212222212222122112112112121211122111211212122112212222111211211211122111111111111111111111111", "positions_angstrom": [[0.76, 0.581, 5.889], [4.452, 4.374, 8.055], [8.65, 3.185, 6.778], [10.024, 3.444, 12.539], [0.305, 4.869, 10.005], [4.683, 7.5, 6.589], [5.706, 1.906, 5.982], [0.191, 9.733, 6.596], [2.17, 0.05, 5.237], [8.631, 1.666, 6.189], [6.588, 6.787, 10.681], [5.287, 7.731, 10.397], [9.533, 9.768, 7.738], [4.393, 9.969, 15.043], [4.379, 6.017, 5.976], [0.368, 3.684, 11.151], [1.183, 1.844, 6.814], [9.047, 0.479, 11.169], [6.98, 9.274, 16.318], [5.362, 3.389, 14.427], [5.341, 3.475, 5.717], [5.49, 9.808, 9.012], [4.436, 4.996, 11.813], [3.704, 10.429, 7.492], [3.813, 7.754, 7.944], [3.636, 0.345, 12.162], [9.181, 4.835, 12.704], [9.352, 4.511, 7.382], [2.787, 3.875, 6.078], [0.782, 1.711, 14.72], [4.206, 8.718, 5.598], [6.54, 1.539, 17.907], [10.24, 9.824, 9.182], [10.428, 6.748, 18.146], [4.439, 7.194, 15.477], [6.611, 0.882, 12.318], [7.197, 1.58, 5.439], [7.874, 7.054, 11.686], [3.136, 4.397, 9.197], [3.837, 4.076, 10.598], [8.646, 0.603, 7.432], [2.172, 1.645, 15.58], [1.56, 3.396, 7.026], [2.054, 3.38, 8.571], [4.416, 8.576, 9.32], [0.636, 2.978, 13.669], [9.285, 6.33, 12.067], [2.953, 0.246, 10.709], [3.135, 9.232, 10.082], [7.62, 7.162, 7.737], [9.89, 1.242, 5.196], [4.726, 0.668, 8.522], [8.206, 0.894, 12.513], [8.834, 2.378, 12.719], [8.622, 8.436, 7.734], [10.443, 10.288, 10.709], [7.249, 6.666, 9.216], [3.829, 1.258, 9.726], [4.377, 3.857, 18.264], [9.582, 4.357, 8.978], [0.354, 4.46, 6.747], [1.367, 0.616, 10.74], [4.675, 0.869, 5.262], [4.265, 4.461, 6.431], [4.97, 1.839, 14.261], [3.661, 10.243, 5.866], [1.829, 5.436, 9.578], [8.454, 5.859, 7.153], [10.218, 6.21, 10.731], [5.608, 1.663, 7.599], [4.764, 4.18, 13.143], [6.298, 7.531, 6.85], [2.071, 2.983, 18.895], [6.499, 1.612, 23.802], [7.886, 7.148, 17.734], [5.061, 1.611, 22.276], [3.736, 10.31, 19.562], [10.317, 5.107, 22.272], [6.174, 10.36, 21.989], [8.944, 5.106, 23.74], [3.648, 6.867, 21.797], [10.311, 1.611, 22.273], [2.35, 8.673, 19.502], [5.059, 8.613, 22.282], [3.646, 10.364, 21.794], [7.647, 10.36, 23.374], [8.906, 3.351, 21.789], [1.03, 4.883, 18.385], [7.649, 6.859, 23.374], [7.65, 3.356, 23.372], [9.806, 3.717, 17.94], [0.692, 0.243, 14.012], [3.688, 8.616, 23.754], [8.492, 3.511, 15.936], [2.503, 6.561, 17.781], [8.899, 6.861, 21.789], [0.869, 8.531, 18.132], [8.828, 10.212, 19.648], [1.247, 8.612, 23.801], [3.3, 6.134, 12.098], [2.397, 6.861, 23.378], [6.116, 4.898, 18.507], [6.182, 3.36, 21.981], [9.612, 1.562, 20.051], [10.14, 5.062, 20.141], [8.716, 10.408, 15.871], [0.933, 3.359, 21.981], [6.505, 5.107, 23.802], [8.83, 3.426, 19.636], [9.735, 9.894, 17.812], [5.257, 6.751, 18.286], [2.398, 3.359, 23.375], [9.898, 1.766, 15.628], [7.63, 8.48, 19.814], [0.926, 6.861, 21.988], [2.359, 5.229, 19.934], [0.924, 10.362, 21.988], [6.334, 8.545, 18.239], [2.394, 10.362, 23.378], [8.94, 8.611, 23.744], [4.399, 3.98, 15.677], [3.614, 6.88, 19.578], [3.69, 1.612, 23.75], [3.655, 3.358, 21.792], [3.213, 2.563, 17.093], [6.174, 6.862, 21.99], [1.253, 5.108, 23.801], [10.311, 8.612, 22.274], [5.066, 5.108, 22.277], [7.226, 4.576, 16.979], [6.953, 2.776, 18.938], [4.9, 8.634, 20.122], [8.896, 10.362, 21.787], [1.991, 5.757, 14.489], [10.152, 8.626, 20.069], [6.5, 8.61, 23.804], [7.64, 5.206, 19.785], [8.52, 10.49, 13.868], [1.247, 1.614, 23.803], [4.829, 5.139, 20.249], [8.892, 6.827, 19.599], [9.522, 5.172, 15.574], [3.693, 5.11, 23.746], [8.94, 1.606, 23.747], [9.694, 8.572, 15.395], [7.103, 7.069, 14.734], [8.654, 6.872, 15.874], [1.879, 8.99, 16.501], [5.079, 1.575, 17.262], [5.889, 5.475, 11.278], [10.268, 7.053, 13.165], [2.032, 4.255, 16.727], [6.918, 0.156, 18.768], [5.771, 9.015, 13.266], [6.961, 3.496, 14.648], [5.773, 8.31, 14.886], [5.082, 0.293, 13.262], [1.941, 8.341, 13.645], [0.096, 9.111, 11.802], [3.482, 3.58, 19.891], [1.801, 6.668, 13.047], [3.265, 5.721, 16.003], [3.32, 10.054, 16.467], [4.496, 9.398, 17.784], [4.383, 1.672, 20.13], [7.706, 1.556, 16.751], [2.723, 0.653, 17.977], [0.258, 9.019, 13.621]]}, "structure_after_r2SCAN": {"cell_angstrom": [10.5, 10.5, 29.0], "elements": "Si O O Si Si Si Si O O Si Si O Si O O O O O O Si O O Si O O O O Si O Si O Si O O O O O O Si O O O Si O Si O Si Si O Si O Si Si O O Si O O O O O O O Si O Si O O O O O O O O O Hf Hf Hf O O O Hf O Hf O Hf O Hf Hf Hf O O O Hf O O Hf Hf O O Hf Hf O O O Hf O O Hf O O Hf O O O O O Hf Hf O O Hf O O Hf O O Hf Hf O O O O O O O O O O O Hf O O O O O Sn O O O O O O O O Ti Ti O O Ti Ti Sn Ti O O O O Ti", "tags": "000110000011010101110110011001011111011101001111100011011110010010101010121212222212222122112112112121211122111211212122112212222111211211211122111111111111111111111111", "positions_angstrom": [[0.76, 0.581, 5.889], [4.452, 4.374, 8.055], [8.65, 3.185, 6.778], [10.035, 3.588, 12.485], [0.309, 4.95, 9.953], [4.683, 7.5, 6.589], [5.706, 1.906, 5.982], [0.191, 9.733, 6.596], [2.17, 0.05, 5.237], [8.631, 1.666, 6.189], [6.591, 6.84, 10.669], [5.273, 7.754, 10.388], [9.533, 9.768, 7.738], [4.384, 10.115, 14.925], [4.379, 6.017, 5.976], [0.405, 3.797, 11.12], [1.183, 1.844, 6.814], [9.015, 0.661, 11.081], [6.915, 9.527, 16.198], [5.32, 3.553, 14.36], [5.341, 3.475, 5.717], [5.48, 9.816, 9.024], [4.42, 5.102, 11.744], [3.704, 10.429, 7.492], [3.813, 7.754, 7.944], [3.578, 0.457, 12.135], [9.208, 4.979, 12.666], [9.352, 4.511, 7.382], [2.787, 3.875, 6.078], [0.757, 1.871, 14.655], [4.206, 8.718, 5.598], [6.472, 1.828, 17.784], [10.224, 9.854, 9.181], [10.372, 7.057, 17.991], [4.483, 7.322, 15.321], [6.554, 1.103, 12.167], [7.197, 1.58, 5.439], [7.884, 7.159, 11.649], [3.124, 4.429, 9.162], [3.813, 4.145, 10.573], [8.646, 0.603, 7.432], [2.176, 1.795, 15.474], [1.56, 3.396, 7.026], [2.054, 3.38, 8.571], [4.392, 8.594, 9.318], [0.643, 3.13, 13.612], [9.31, 6.464, 12.017], [2.921, 0.306, 10.672], [3.118, 9.275, 10.084], [7.62, 7.162, 7.737], [9.89, 1.242, 5.196], [4.726, 0.668, 8.522], [8.146, 1.098, 12.402], [8.821, 2.554, 12.65], [8.622, 8.436, 7.734], [10.395, 10.415, 10.672], [7.245, 6.674, 9.212], [3.815, 1.294, 9.694], [4.286, 4.174, 18.131], [9.582, 4.357, 8.978], [0.354, 4.46, 6.747], [1.34, 0.694, 10.695], [4.675, 0.869, 5.262], [4.265, 4.461, 6.431], [4.981, 1.989, 14.226], [3.661, 10.243, 5.866], [1.826, 5.494, 9.484], [8.454, 5.859, 7.153], [10.237, 6.305, 10.676], [5.608, 1.663, 7.599], [4.654, 4.309, 13.098], [6.298, 7.531, 6.85], [1.985, 3.29, 18.781], [6.378, 1.932, 23.662], [7.817, 7.419, 17.614], [4.939, 1.931, 22.136], [3.655, 10.62, 19.414], [10.195, 5.426, 22.132], [6.052, 10.68, 21.849], [8.822, 5.425, 23.6], [3.526, 7.186, 21.657], [10.19, 1.93, 22.133], [2.265, 8.964, 19.326], [4.937, 8.932, 22.142], [3.524, 10.684, 21.654], [7.525, 10.679, 23.234], [8.784, 3.67, 21.649], [0.955, 5.171, 18.23], [7.528, 7.178, 23.234], [7.528, 3.675, 23.232], [9.732, 3.988, 17.814], [0.621, 0.403, 13.967], [3.566, 8.936, 23.614], [8.462, 3.763, 15.816], [2.474, 6.808, 17.604], [8.778, 7.18, 21.65], [0.785, 8.854, 17.966], [8.744, 10.515, 19.514], [1.126, 8.931, 23.661], [3.325, 6.293, 11.958], [2.275, 7.18, 23.239], [6.05, 5.204, 18.352], [6.061, 3.679, 21.841], [9.513, 1.871, 19.923], [10.055, 5.37, 19.989], [8.65, 10.662, 15.754], [0.811, 3.678, 21.841], [6.383, 5.426, 23.662], [8.74, 3.73, 19.499], [9.666, 10.195, 17.684], [5.189, 7.057, 18.157], [2.277, 3.678, 23.235], [9.883, 1.98, 15.566], [7.549, 8.782, 19.675], [0.804, 7.18, 21.848], [2.26, 5.554, 19.785], [0.802, 10.681, 21.848], [6.255, 8.842, 18.102], [2.273, 10.682, 23.238], [8.818, 8.93, 23.604], [4.364, 4.165, 15.601], [3.53, 7.194, 19.424], [3.568, 1.931, 23.61], [3.533, 3.677, 21.653], [3.138, 2.826, 17.008], [6.053, 7.181, 21.85], [1.131, 5.428, 23.661], [10.189, 8.931, 22.134], [4.944, 5.428, 22.137], [7.193, 4.847, 16.849], [6.87, 3.076, 18.803], [4.804, 8.938, 19.983], [8.774, 10.681, 21.647], [2.02, 5.933, 14.338], [10.066, 8.936, 19.928], [6.378, 8.93, 23.664], [7.553, 5.512, 19.643], [8.391, 10.738, 13.789], [1.125, 1.934, 23.663], [4.736, 5.45, 20.105], [8.817, 7.133, 19.464], [9.521, 5.419, 15.484], [3.571, 5.429, 23.606], [8.818, 1.925, 23.607], [9.673, 8.803, 15.319], [7.154, 7.327, 14.594], [8.646, 7.107, 15.795], [1.843, 9.278, 16.346], [4.999, 1.852, 17.165], [5.911, 5.518, 11.267], [10.302, 7.192, 13.106], [1.957, 4.492, 16.58], [6.842, 0.452, 18.649], [5.774, 9.208, 13.127], [6.917, 3.726, 14.546], [5.769, 8.509, 14.751], [5.07, 0.474, 13.165], [1.969, 8.519, 13.501], [-0.016, 9.263, 11.793], [3.393, 3.918, 19.762], [1.836, 6.842, 12.897], [3.252, 5.92, 15.878], [3.258, 10.368, 16.296], [4.422, 9.718, 17.642], [4.293, 1.985, 19.993], [7.637, 1.825, 16.626], [2.622, 0.935, 17.87], [0.274, 9.154, 13.578]]}, "run_times": ["melt and quench of 2 cells with the learned potential PET-MAD, 64 runs (168 atoms): 2,200 to 5,316 s each on 4 vCPUs (AMD EPYC, Intel Xeon).", "r²SCAN relaxation, 128 runs (168 atoms): 105 to 1,274 s each on 16 vCPUs (AMD EPYC, Intel Xeon).", "HSE06 single point, 4 runs (168 atoms): 670 to 1,073 s each on 16 vCPUs (AMD EPYC, Intel Xeon)."]}